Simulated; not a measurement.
{"formula": "Ba5AuO", "space_group": "C2/c", "property": "plasma frequency and Fermi velocity", "method": {"name": "r²SCAN", "program": "The DFT code and BoltzTraP2 26.3.1", "known_error": "In our tests on 28 metals, its plasma frequencies missed the measured ones by 13% in the median and were mostly too high, most of all in the magnets Fe and FeSn, at 1.7 and 2.6 times the measured."}, "notes": ["BoltzTraP2 interpolated the bands from 632 irreducible k-points. The sums over the Fermi surface are at 300 K, without spin–orbit coupling. The plasma frequency is Drude's, unscreened. All electrons are taken to have one mean free path λ, which isn't calculated. Correlations that make electrons heavier are left out.", "These are the figures of the magnetic order that is given, and can change much with that order."], "caution": "The crystal's structure or ground state is in some doubt; see the notes after the results.", "values": {"plasma_frequency_eV": 1.28, "rms_fermi_velocity_1e5_m_per_s": 2.16, "resistivity_times_mean_free_path_1e-16_ohm_m2": 70.7, "lowest_plasma_frequency_eV": 1.18, "highest_plasma_frequency_eV": 1.33, "resistivity_times_mean_free_path_along_best_axis_1e-16_ohm_m2": 63.8, "resistivity_times_mean_free_path_along_worst_axis_1e-16_ohm_m2": 80.8, "spin_polarisation_of_current_percent": -10}, "structure": {"cell": {"a": 12.233, "b": 11.428, "c": 12.099, "beta": 119.88}, "sites": [["Ba", "4e", 0, 0.6651, 0.25], ["Ba", "8f", 0.1012, 0.2867, 0.1615], ["Ba", "8f", 0.1637, 0.0338, 0.4314], ["Au", "4c", 0.25, 0.25, 0], ["O", "4e", 0, 0.1515, 0.25]], "relaxed_in": "r²SCAN", "starting_structure": "a calculated one from the Alexandria database"}, "ground_state": {"method": "r²SCAN", "program": "dft", "energy_above_hull_meV_per_atom": 36, "magnetic_order": "ferromagnetic", "kind_of_order_is_decided_in_this_method": false}, "notes_on_the_results": {"notes": ["The plasma frequency is 1.33 eV along b, 1.31 at 14° from the normal to the ab plane and 1.18 at 14° from a, with a root mean square of 1.28.", "The resistivity times λ is 63.8 × 10⁻¹⁶ Ω m² along b, 69.7 at 19° from the normal to the ab plane and 80.8 at 19° from a, with a harmonic mean of 70.7.", "The mean plasma frequency is 0.86 eV for the majority spin and 0.94 eV for the minority spin, which add in squares. In these sums the two spins have 0.40 and 0.30 states per eV and atom, with root-mean-square velocities of 1.93 and 2.44 × 10⁵ m/s. With one relaxation time, the current's spin polarisation is 10%, in favour of the minority spin.", "The remaining notes are on the crystal's structure and ground state.", "The magnetic order is undecided, since no order with opposed spins was tried. DFT often gives a metal weak moments that the real one lacks, so this one's may not be real."]}, "run_times": {"this_property": ["r²SCAN single point with band energies, 7 runs (14 atoms, 128 k-points, spin-polarised): from 2.5 min (bands at 42 k-points) to 4.5 min (bands at 632 k-points) on 16 vCPUs (AMD EPYC), summing to 23 min.", "BoltzTraP2, band interpolation and Boltzmann transport, 4 runs (14 atoms): from 3 s (19 bands, 42 irreducible k-points) to 4 s (20 bands, 632 irreducible k-points) on 4 vCPUs (AMD EPYC), summing to 15 s.", "Together these used 6.1 vCPU-hours."]}}